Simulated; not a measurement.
{"fragment": "CH3F", "formula": "CH3F", "face": "W(110)", "about": "Part of a network of reactions for the thermal atomic layer deposition of W on itself. The slab was cut from the crystal at rev-vdW-DF2's lattice (a = 3.172 Å), and is 6.7 Å thick, with its lowest 50% of atoms held. In rev-vdW-DF2's tests of this slab with Cl, CO and an adatom, a finer k-mesh than the energies' moved an energy of adsorption by up to 0.04 eV (2.1%), a wider cell (where the site was the same) by 0.010 eV (0.5%), and more held layers by 0.02 eV (0.8%), where the percentages are of those energies' mean size.", "method": "Plane-wave PAW DFT. rev-vdW-DF2 made the structures and vibrations, from starts that learned potentials proposed, and r²SCAN+rVV10, optB88-vdW and RPBE are single points on those structures. optB88-vdW is close kin to rev-vdW-DF2, so their agreement shows little, and RPBE has no dispersion, so it binds large fragments too weakly. A star marks what is adsorbed. Each fragment is alone in its cell on a clean face, where a film that grows is crowded and rough. Energies are electronic, with no zero-point energy unless they say so. The slab is W64, with its lowest 32 atoms held, in a cell of 1.14 nm² by 25 Å, with a dipole correction. Its k-mesh is 3×3 for structures and 3×3 for energies, which are extrapolated from a Gaussian smearing of 0.2 eV. Each energy had a search for lower electronic states. rev-vdW-DF2's also tested for a magnet, and the other methods have spin only where it found one. Free molecules and solids were relaxed in rev-vdW-DF2 too, in cells and meshes of their own, and each method has one cutoff for them and the slab. Atoms count as bonded within 1.22 times the sum of their covalent radii plus 0.1 Å, and hollows of different stacking aren't told apart. Wavenumbers are with the slab held still, so by the reduced mass the stretch of a bond to one of its atoms is too low, by up to about half where that atom is much the lighter.", "search": "The learned potential PET-MAD relaxed 40 starts, which were made by docking it at random sites. It then tried 16 changes to the lowest. Another learned potential relaxed 96 more starts. DFT relaxed 5 of the proposed structures.", "known_errors": ["Against 9 binding energies of H, O and small molecules on Ru, Rh and Ir, derived from measurements, the mean absolute error was 0.33 eV (29% of the mean size) in rev-vdW-DF2, 0.49 (43%) in r²SCAN+rVV10, 0.33 (29%) in optB88-vdW and 0.29 (25%) in RPBE. In rev-vdW-DF2, all of them were too strong. RPBE's error is mostly that of NH₃ and two alkanes, which it binds too weakly or not at all. In rev-vdW-DF2, 7 differences between them of over 0.2 eV (0.61 on average) were 25% off, and 100% had the right sign. So rev-vdW-DF2 missed our pass mark (0.2 eV and 25%, with differences under 50% off and 85% right in sign). Trends between faces are barely tested. No measured case had a halogen, a precursor or a large ligand, or was on Mo or a compound.", "A random 75 early fragments were searched again, about three times as hard and from another seed. In rev-vdW-DF2 that found a state over 0.1 eV lower (3% of a mean formation energy) in 6 of them, by at most 0.8 eV. The larger ones among them had had about 50 to 65 starts on PET-MAD, where later ones have 112."], "adsorption_energy_eV": {"reaction": "CH3F(g) → CH3F*", "rev-vdW-DF2": -0.34, "r²SCAN+rVV10": -0.47, "optB88-vdW": -0.38, "RPBE": 0.09, "range": "0.56 eV, 175% of their mean size (0.13 eV without RPBE)", "signs": "differ, but only by RPBE's"}, "formation_energy_eV": {"reaction": "CH4(g) + HF(g) → CH3F* + H2(g)", "rev-vdW-DF2": 0.77, "r²SCAN+rVV10": 0.73, "optB88-vdW": 0.69, "RPBE": 1.3, "range": "0.61 eV, 70% of their mean size (0.08 eV without RPBE)", "signs": "agree"}, "desorption": {"about": "Whole, by detailed balance with an ideal gas, assuming that every collision sticks with no barrier, on 15 sites a nm². It may react sooner. The adsorbate's atoms vibrate harmonically on a rigid slab, with imaginary modes and those under 50 cm⁻¹ raised to that, which understates the entropy of what is loosely bound.", "°C": [200, 300, 400], "rev-vdW-DF2_zero_point_change_on_adsorbing_eV": 0.03, "free_energy_of_adsorption_at_10_Pa_eV": {"rev-vdW-DF2": [0.72, 0.93, 1.13], "r²SCAN+rVV10": [0.59, 0.8, 1.0], "optB88-vdW": [0.68, 0.89, 1.09]}, "log10_rate_constant_per_s": {"rev-vdW-DF2": [11.9, 12.3, 12.5], "r²SCAN+rVV10": [10.5, 11.1, 11.6], "optB88-vdW": [11.4, 11.9, 12.2], "range": [1.4, 1.2, 0.9]}, "unbound_at_this_structure_or_too_weakly_bound_for_a_rate_in": ["RPBE"]}, "in_rev-vdW-DF2": {"bonded": "F to 1 W", "bonds_to_the_slab_Å": {"F5–W(s)": [2.42]}, "own_bonds_Å": {"C1–H2": 1.09, "C1–H3": 1.1, "C1–H4": 1.1, "C1–F5": 1.43}, "bader_charge_e": -0.05, "bader_charges_e": {"C1": 0.47, "H2": 0.05, "H3": 0.05, "H4": 0.05, "F5": -0.67}, "work_function_eV": {"clean": 5.02, "with_it": 4.35}, "d_band_centre_of_the_bonded_atoms_when_clean_eV": 0.0, "largest_move_of_a_slab_atom_Å": 0.06, "wavenumbers_cm-1": "34 68 72 116 127 188 889 1130 1135 1403 1419 1425 2958 3054 3073", "poses_and_their_eV_above_it_on_the_structures_mesh": [["F to 1 W", 0.0], ["no bond to the slab", 0.21]], "structure_Å": "C1 0.00 0.00 3.39; H2 -0.34 -0.28 4.39; H3 1.03 -0.34 3.19; H4 -0.11 1.07 3.20; F5 -0.86 -0.69 2.47; W(s) -0.77 -0.59 0.06"}, "run_times": ["a search for a fragment's poses with the learned potential PET-MAD (69 atoms): 119 s on 16 vCPUs (AMD EPYC).", "relaxations with a learned potential, and not DFT (69 atoms): 10 s on one shared H100.", "rev-vdW-DF2 relaxation of a slab, 6 runs (64 to 69 atoms): 78 to 1,232 s each on 16 vCPUs (AMD EPYC, Intel Xeon).", "rev-vdW-DF2 single point on a slab, with a search for lower electronic states, 3 runs (64 to 69 atoms): 122 to 631 s each on 16 vCPUs (AMD EPYC, Intel Xeon).", "r²SCAN+rVV10 single point on a slab, with a search for lower electronic states, 2 runs (64 to 69 atoms): 151 to 224 s each on 16 vCPUs (AMD EPYC, Intel Xeon).", "optB88-vdW single point on a slab, with a search for lower electronic states, 2 runs (64 to 69 atoms): 45 to 207 s each on 16 vCPUs (AMD EPYC, Intel Xeon).", "RPBE single point on a slab, with a search for lower electronic states, 2 runs (64 to 69 atoms): 29 to 104 s each on 16 vCPUs (AMD EPYC, Intel Xeon).", "rev-vdW-DF2 force constants of an adsorbate by finite differences in the DFT code (69 atoms): 2,483 s on 16 vCPUs (Intel Xeon)."]}